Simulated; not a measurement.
{"formula": "UO", "space_group": "R-3m", "property": "relaxed structure and ground state", "method": {"name": "MS2", "program": "VASP 6.6.1", "in_general": "The crystal is relaxed with density functional theory in VASP, a plane-wave PAW code, using MS2, a meta-GGA functional, with spin. DFT starts from a learned potential's guess (PET-MAD or PET-OMat) where that lies near the starting structure, and from the starting structure too where the guess goes far. A few collinear magnetic orders are tried wherever a moment survives, and the relaxation keeps the starting symmetry unless such an order lowers it. All this is at 0 K, for perfectly ordered crystals, without zero-point energy, spin–orbit coupling, a Hubbard U or long-range dispersion forces. VASP gives the energies, forces and stresses, and our own optimiser moves the atoms and the cell, with the stress corrected for the finite cutoff. In our tests, runs on one structure settled in states up to 0.17 eV per atom apart, and volumes were up to 8% too small.", "caveats": ["The moments on uranium are the spins alone, without the orbital moment, which opposes the spin and is usually as large or larger. The real moments on uranium, and their order, may be quite different, and in many such metals they vanish.", "Spin–orbit coupling, which is left out, splits the 5f bands of uranium, and DFT can miss strong correlation in them, so the real states at the Fermi level may be quite different.", "The ground state's runs didn't search the filling of the open d or f shell, so a state of lower energy, perhaps with a gap, may have been missed.", "In our tests on magnetic metals, MS2's runs in VASP on one structure settled in states up to 0.17 eV per atom apart.", "Rock-salt UO is known only with some C or N in place of O. This is the ideal pure compound."]}, "notes": ["The moments on uranium are the spins alone, without the orbital moment, which opposes the spin and is usually as large or larger. The real moments on uranium, and their order, may be quite different, and in many such metals they vanish.", "Uranium has no stable isotope, so this crystal is radioactive."], "caution": "Some of these results are doubtful; see the notes after them.", "structure": {"cell": {"a": 3.302, "c": 8.83}, "sites": [["U", "3a", 0, 0, 0], ["O", "3b", 0, 0, 0.5]], "relaxed_in": "MS2", "starting_structure": "a calculated one from the Materials Project", "before_relaxation": {"space_group": "Fm-3m", "cell": {"a": 4.863}, "sites": [["U", "4a", 0, 0, 0], ["O", "4b", 0.5, 0.5, 0.5]]}}, "values": {"volume_Å3_per_atom": 13.9, "density_g_per_cm3": 15.17, "formation_energy_eV_per_atom": -2.157, "band_gap_eV": 0.0, "magnetic_order": "ferromagnetic", "net_spin_moment_μB_per_formula_unit": 2.01, "largest_atomic_spin_moment_μB": 1.56}, "notes_on_the_results": {"notes": ["Relaxed UO: space group R-3m, 2 atoms in the primitive cell, 13.90 Å³ per atom, 15.17 g/cm³", "The crystal began in space group Fm-3m with 2 atoms in the primitive cell, and lost some of that symmetry.", "Neighbours: U has 6 O at 2.41 Å [UO₆ octahedron, angles 87 to 93°]. O has 6 U at 2.41 Å. The shortest U–U distance is 3.30 Å.", "Formation energy: −2.157 eV per atom, from α-U (space group Cmcm) and O₂ molecules.", "Magnetism: ferromagnetic, with a net moment of 2.01 μB per formula unit (μ₀M = 0.841 T). The pairs that O bridges at over 140° are U–O–U at 4.82 Å (180°). The moments within atomic spheres, whose radii are about 0.4 of each atom's shortest bond and so grow with it, are U 1.56, O −0.03 μB.", "This is the lowest state found from 15 collinear starts. On the structure to which parallel spins first relaxed, rougher runs with fewer k-points give the states these energies in meV per U, by the share of U–U pairs that are opposed: parallel, 0; 1/4 at 3.40 Å and half at 4.80 Å, +37; 1/3 at 3.40 Å and 1/3 at 4.80 Å, +47; half at 3.40 Å and all at 4.80 Å, +51. With each relaxed and with the full k-points, the best other state of short period lies 15.9 meV per U higher. An order that turns over less often, as with two layers up and two down, or unevenly, as with one spin in four, lies closer to parallel spins, at +10.4 meV per U with the full k-points, but isn't counted as the best other state. The list leaves out further states, from +93 up.", "Parallel spins gain 12.0 meV per U on leaving the crystal's symmetry, under which the electrons share a degenerate level's orbitals equally. That comes from filling some of those orbitals rather than others, together with the distortion, and mostly from the filling if the atoms hardly move.", "Spin–orbit coupling, which is left out here, splits an f shell's levels by itself, so the real crystal may have no such gain and no such distortion.", "Band gap (MS2): none, so it is a metal. The density of states at the Fermi level, averaged over about 0.1 eV, is 0.74 per eV per atom. Its spin polarisation is 39%, in favour of the majority spin. Spin–orbit coupling, which is left out, splits the 5f bands of uranium, and DFT can miss strong correlation in them, so the real states at the Fermi level may be quite different."]}, "run_times": {"this_calculation": ["The learned potential PET-OMat, first guess at the structure, which DFT may not use (2 atoms): 12 s on 4 vCPUs (AMD EPYC).", "VASP, MS2 single point, 19 runs: from 15 s (2 atoms, 8×8×8 k-mesh, light settings) to 4.6 min (2 atoms, 16×16×16 k-mesh, spin-polarised) on 4 vCPUs (AMD EPYC), summing to 35 min.", "VASP, MS2 single point, 2 runs (8 atoms, 1,024 k-points, spin-polarised): 6.2 to 6.8 min each on 16 vCPUs (AMD EPYC).", "The learned potential PET-OMat, finite-difference Hessian to precondition DFT's relaxation, 8 runs: from 8 s (8 atoms) to 14 s (2 atoms) on 4 vCPUs (AMD EPYC), summing to 90 s.", "VASP, MS2 relaxation, 2 runs (2 atoms, spin-polarised, 3 steps): 2.7 min (12×12×12 k-mesh) and 4.0 min (16×16×16 k-mesh) on 4 vCPUs (AMD EPYC).", "VASP, MS2 relaxation, 6 runs (spin-polarised): from 2.4 min (4 atoms, 432 k-points, 3 steps) to 6.8 min (8 atoms, 196 k-points, 5 steps) on 16 vCPUs (AMD EPYC), summing to 28 min.", "VASP, MS2 single point with band energies (2 atoms, 16×16×16 k-mesh, bands at 366 k-points, spin-polarised): 2.7 min on 16 vCPUs (AMD EPYC).", "Together these used 15 vCPU-hours."]}}